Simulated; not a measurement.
{"formula": "In2GaCrBr6", "space_group": "R-3", "property": "effective masses", "method": {"name": "r²SCAN+U+rVV10 without spin–orbit coupling or phonons, as the bare bands' conductivity masses, averaged over each edge's carriers at 300 K", "program": "The DFT code and BoltzTraP2 26.3.1", "known_error": "We have no test on magnets, whose masses depend strongly on the functional and the U."}, "notes": ["A carrier's mass is the harmonic mean over directions.", "The distance to the next band is the least at one k-point, among the states within 0.1 eV of the edge.", "The masses are averaged over magnetic domains.", "Spin–orbit coupling on its heavy atoms can change the masses markedly.", "The moments are held in their order, which a real crystal may have lost at 300 K. Another order, even of nearly the same energy, can halve or double a heavy mass.", "These masses can depend strongly on the U, and with the same U two codes differed by a quarter in one of our tests. Real carriers in such a crystal may hop as small polarons, which are left out.", "The remaining notes are on the crystal's structure and ground state.", "In our tests on five chlorides and bromides, the gap in r²SCAN with a U was up to 1.5 eV too narrow.", "r²SCAN+U+rVV10 can choose the wrong magnetic order, or give one to a crystal that really has none."], "caution": "The crystal's structure or ground state is in some doubt; see the notes after the results.", "structure": {"cell": {"a": 7.703, "c": 17.54}, "sites": [["In", "6c", 0, 0, 0.2648], ["Ga", "3a", 0, 0, 0], ["Cr", "3b", 0, 0, 0.5], ["Br", "18f", 0.0336, 0.4495, 0.2497]], "relaxed_in": "r²SCAN+U+rVV10 (U = 1 eV on Cr)", "starting_structure": "a calculated one from the Alexandria database"}, "values": {"electron_mass_mₑ": 1.8, "electron_masses_by_direction_mₑ": {"in the ab plane": 1.2, "along c": 18}, "electron_density_of_states_mass_mₑ": 4.3, "effective_density_of_conduction_states_at_300_K_per_cm3": 2.3e+20, "distance_to_the_next_conduction_band_of_its_spin_eV": 0.04, "hole_mass_mₑ": 0.46, "hole_masses_by_direction_mₑ": {"in the ab plane": 0.44, "along c": 0.5}, "hole_density_of_states_mass_mₑ": 0.8, "effective_density_of_valence_states_at_300_K_per_cm3": 1.8e+19, "distance_to_the_next_valence_band_of_its_spin_eV": 0.21}, "ground_state": {"method": "r²SCAN+U+rVV10", "program": "dft", "energy_above_hull_meV_per_atom": 93, "magnetic_order": "antiferromagnetic"}, "notes_on_the_results": {"notes": ["The magnetic cell is twice as large as the crystal's primitive cell. That folds the bands, so the next band can be the same one, brought from another wavevector.", "The remaining notes are on the crystal's structure and ground state.", "The crystal's relaxation moved far from the starting structure.", "The crystal's relaxation began in space group R3 with 10 atoms in the primitive cell, and ended within 0.03 Å of the higher symmetry of space group R-3.", "In its magnetic order, a distortion shifts atoms by up to 0.02 Å, which is averaged out in the structure that is given."]}, "run_times": {"this_property": ["r²SCAN+U+rVV10 single point with band energies, 6 runs (20 atoms, 108 k-points, spin-polarised): from 33 s (bands at 39 k-points) to 1.8 min (bands at 320 k-points) on 16 vCPUs, summing to 7.0 min.", "BoltzTraP2, band interpolation and Boltzmann transport (20 atoms, 10 bands, 607 irreducible k-points): 26 s on 4 vCPUs (Intel Xeon).", "Together these used 1.9 vCPU-hours."]}}